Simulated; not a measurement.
{"formula": "TlMnF4", "space_group": "C2/c", "property": "relaxed structure and formation energy", "method": {"name": "r²SCAN+U (U = 1.7 eV on Mn)", "program": "our DFT code", "known_error": "On oxides and halides with a U in our tests, it missed measured formation enthalpies by 0.03 eV per atom and volumes by 1% on average. Its competing phases and elements may have used any of our builds. Put on one zero, their energies agreed within 0.13 meV per atom in nine of ten, but about one magnetic run in fifty ended in another state."}, "notes": ["The values with spin–orbit coupling rest on a further run, with no atom moved and the spins started along c. All the others leave it out. In our tests on six compounds, our DFT code and VASP differed by 0.01 eV per atom on average in the coupling's effect on the formation energy.", "The hull is built from a list of measured and predicted phases of these elements, in the same method. Most of those were relaxed by a learned potential and then loosely by DFT, which in a few left the potential's cell as it was.", "The energies of the metals with a U, and of O₂, F₂ and Cl₂, each have a shift that is fitted to measured formation enthalpies.", "In our tests on fluorides of Cr and Co, the method favoured the metal's higher valence by about 0.2 eV per metal atom, which bears on the energy above the hull.", "A label such as F1 counts that element's sites, in the structure's order.", "The formation energy is relative to hcp Tl, Mn's fitted energy and F₂'s fitted energy.", "Our list of phases has no other structure of this formula, so none was compared.", "In our tests on five chlorides and bromides, the gap in r²SCAN with a U was up to 1.5 eV too narrow. We have tested no fluoride, whose gap may be several eV too narrow.", "r²SCAN+U can choose the wrong magnetic order, or give one to a crystal that really has none."], "caution": "Some of these results are doubtful; see the notes after them.", "structure": {"cell": {"a": 13.368, "b": 5.402, "c": 5.414, "beta": 111.93}, "sites": [["Tl", "4e", 0, 0.229, 0.25], ["Mn", "4c", 0.25, 0.25, 0], ["F", "8f", 0.1098, 0.3537, 0.9089], ["F", "8f", 0.2082, 0.0686, 0.6826]], "relaxed_in": "r²SCAN+U (U = 1.7 eV on Mn)", "before_relaxation": {"source": "a calculated one from the Materials Project", "space_group": "C2/c", "cell": {"a": 13.465, "b": 5.404, "c": 5.346, "beta": 112.89}, "sites": [["Tl", "4e", 0, 0.2322, 0.25], ["Mn", "4c", 0.25, 0.25, 0], ["F", "8f", 0.1085, 0.3472, 0.896], ["F", "8f", 0.2115, 0.0703, 0.6764]]}}, "values": {"formation_energy_eV_per_atom": -2.574, "energy_above_hull_meV_per_atom": 0, "band_gap_eV": 1.98, "gap_is_direct": false, "least_direct_gap_eV": 2.06, "density_g_per_cm3": 6.14, "volume_Å3_per_atom": 15.11, "magnetic_order": "ferromagnetic", "kind_of_order_is_decided_in_this_method": false, "net_moment_μB_per_formula_unit": 4.0, "formation_energy_with_spin_orbit_eV_per_atom": -2.541, "band_gap_with_spin_orbit_eV": 1.98, "dimensions_of_bonding": 3, "is_polar": false, "nearest_neighbours_Å": {"Mn–F": 1.84, "Tl–F": 2.65}, "neighbours": {"Tl": "6 F (2 at 2.65, 2 at 2.84 and 2 at 3.02 Å) [6 more F at 3.35 to 3.44 Å]", "Mn": "6 F (2 at 1.84, 2 at 1.87 and 2 at 2.16 Å) [MnF₆ octahedron, uneven bonds]", "F1": "1 Mn at 1.84 Å and 2 Tl at 2.65 and 2.84 Å", "F2": "2 Mn at 1.87 and 2.16 Å (143° apart) and 1 Tl at 3.02 Å"}, "shortest_distances_of_other_pairs_Å": {"Tl–Tl": 3.67, "Mn–Mn": 3.82}, "lowest_mixture_of_other_formulas": [{"formula": "Tl4Mn3F12", "space_group": "I4_1/amd", "share_of_atoms": 0.528, "formation_energy_eV_per_atom": -2.514, "structure_is_by_analogy": true}, {"formula": "Tl2MnF6", "space_group": "P-3m1", "share_of_atoms": 0.25, "formation_energy_eV_per_atom": -2.403, "structure_is_from": "our own calculations"}, {"formula": "MnF3", "space_group": "C2/c", "share_of_atoms": 0.222, "formation_energy_eV_per_atom": -2.774, "structure_is_from": "the Materials Project"}], "energy_above_that_mixture_meV_per_atom": -30}, "notes_on_the_results": {"notes": ["DFT reaches this structure both by itself and after a learned potential has taken the relaxation's first steps. No distortion of lower symmetry was looked for, except any that an order of spins or orbitals brings, so the crystal may be unstable against one.", "Through its 6 F, Tl shares edges with 2 Tl, and corners with 8 Mn. Through its 6 F, Mn shares corners with 8 Tl and 4 Mn (Mn–F–Mn 143°).", "The relaxed crystal is itself among the listed phases, one from the Materials Project, and the Materials Project or the COD lists a sample in its space group.", "The magnetic order is undecided, since the lowest states are too close to rank with confidence.", "The gap depends on the order: in r²SCAN+U and on the same k-points, another state, with opposed spins and no net moment, has a gap that is 0.13 eV wider.", "Occupations of the d shells' natural orbitals, out of 1 for each spin, with U = 1.7 eV on Mn: Mn, majority 1.00 × 2, 0.99, 0.97, 0.38 and minority 0.21, 0.11, 0.08, 0.07, 0.05.", "The electrons with a U may settle in several states, and this is the lowest that a search found in this cell.", "The band gap is indirect, from the zone-boundary point k = (1, 0, 0) to a point near k = (0.29, 0, −0.29). Both edges of the gap belong to the majority spin. The least direct gap within one spin lies at a point near k = (0, 0.22, 0). Here k is in the reciprocal axes of the conventional cell."]}, "run_times": {"relaxation_and_ground_state": ["Our DFT code, r²SCAN+U single point, 11 runs (12 atoms, spin-polarised): from 7 s (48 k-points) to 15 s (60 k-points, light settings) on 4 vCPUs, summing to 1.9 min.", "Our DFT code, r²SCAN+U single point, 8 runs (spin-polarised, light settings): from 6 s (24 atoms, 32 k-points) to 14 s (24 atoms, 36 k-points) on 16 vCPUs (AMD EPYC), summing to 75 s.", "Our DFT code, r²SCAN+U search for the lowest filling of the orbitals, 3 runs (12 atoms, spin-polarised, light settings): from 6 s (15 k-points) to 13 s (16 k-points) on 4 vCPUs (Intel Xeon), summing to 28 s.", "Our DFT code, r²SCAN+U relaxation, 6 runs (spin-polarised): from 8 s (12 atoms, 32 k-points, 4 steps) to 94 s (48 atoms, 18 k-points, 8 steps) on 16 vCPUs, summing to 4.0 min.", "Our DFT code, r²SCAN+U relaxation (12 atoms, 256 k-points, spin-polarised, 2 steps): 4 s on one H100 GPU.", "Our DFT code, r²SCAN+U single point with band energies, 3 runs (12 atoms, spin-polarised): from 12 s (32 k-points, bands at 15 k-points) to 31 s (256 k-points, bands at 87 k-points) on 4 vCPUs, summing to 64 s.", "Our DFT code, r²SCAN+U single point with band energies (12 atoms, 256 k-points, bands at 24 k-points, spin-polarised): 8 s on 16 vCPUs (AMD EPYC).", "Our DFT code, r²SCAN+U+SOC single point with band energies (12 atoms, 32 k-points, bands at 15 k-points): 31 s on 16 vCPUs (AMD EPYC).", "Together these used 1.8 vCPU-hours and 4 s of an H100."]}}